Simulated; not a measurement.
{"material": "amorphous Hf₆₇Al₂₃La₅Si₅ oxide", "family": "amorphous high-κ oxides", "design": {"base": "Hf", "second": "Al", "second_percent": 23, "third": "Si", "third_percent": 5, "fourth": "La", "fourth_percent": 5, "nitrogen": 0}, "nominal_atomic_percent": {"Al": 8.04, "Hf": 23.43, "La": 1.75, "O": 65.03, "Si": 1.75}, "method": "One cell of this glass, which learned potentials quenched from the melt and DFT then relaxed. One cell's values scatter about the glass's. Springs kept the hot anions from pairing. So fast a quench leaves more disorder than a real glass has, and the composition may really crystallise or unmix. VASP then calculated the cells in r²SCAN+rVV10 at one k-point, without spin. A cell counts as relaxed if no force is over 0.15 eV/Å. A learned potential proposes how the ions follow a strain or a field, and directions in which it slides are pinned. That can leave one cell's modulus a fifth too high. The moduli are Voigt's averages, an upper bound. Neighbours are counted within 1.32 times the cation's usual distance to its three nearest anions, and their means are over the cations. The mean bond length averages each kind of bond's median. The formation energy is from the elements' crystals and molecules, whose runs had their own cutoff and k-meshes, with no correction. The electrons' responses are plain r²SCAN's. The spectrum is of independent electrons on a finer mesh, with the empty bands raised by HSE06's shift. Tauc's line is fitted where α is 30,000 to 200,000 per cm, and no gap is given where it ends well below the cells' lowest transitions. The index is at 633 nm, from ε∞ in a finite field, with that spectrum's dispersion.", "check_against_measurements": {"summary": "Against measurements on dense films and bulk glasses of oxides and oxynitrides, this method's mean error, and its root-mean-square error in a change, were: density 1% low and 5% (45 cases); Young's modulus 18% low and 21% (29 cases); index 1% high and 3% (34 cases); dielectric constant κ 3% low and 37% (76 cases); Tauc gap 13% low and 23% (31 cases, and 1 with no value). Over amorphous materials of all sorts, they were 1% high and 2% for 50 bond lengths, and 1% high and 13% for 53 coordination numbers. No formation energy or thermal conductivity was compared.", "properties": {"density": {"bar": "met", "least_change_taken_as_resolved": "12%"}, "Young's modulus": {"bar": "missed, with an error in a change of 21% (23% among films), against a bar of 11% and 64% for predicting no change", "least_change_taken_as_resolved": "26%"}, "refractive index": {"bar": "missed, with an error in a change of 4.1% among films, against a bar of 3.5% and 19% for predicting no change", "least_change_taken_as_resolved": "7%"}, "dielectric constant κ": {"bar": "missed, with an error in a change of 37% (45% among films), against a bar of 15% and 90% for predicting no change", "least_change_taken_as_resolved": "57%"}, "Tauc gap": {"bar": "missed, with an error in a change of 23%, against a bar of 9% and 39% for predicting no change", "least_change_taken_as_resolved": "26%"}, "mean bond length": {"bar": "missed, with an error in a change of 2.7% among films, against a bar of 2% and 22% for predicting no change", "least_change_taken_as_resolved": "4%"}, "mean coordination number": {"bar": "missed, with an error in a change of 13% (15% among films), against a bar of 10% and 69% for predicting no change", "least_change_taken_as_resolved": "17%"}}}, "atoms_in_the_cell": {"Al": 9, "Hf": 24, "La": 1, "O": 67, "Si": 2}, "density_g_per_cm3": 7.626, "youngs_modulus_gpa": 158.179, "mean_coordination": 5.944, "mean_bond_length_angstrom": 2.055, "formation_energy_ev_per_atom": -3.574, "static_dielectric_constant": 13.8, "refractive_index": 1.962, "tauc_gap_ev": 5.603, "bulk_modulus_gpa": 141.924, "shear_modulus_gpa": 60.179, "electronic_dielectric_constant": 3.754, "hse06_gap_between_levels_at_gamma_ev": 5.475, "failures": [], "structure_from_the_learned_potential": {"cubic_cell_side_angstrom": 10.823, "positions_angstrom": {"Al": [[9.115, 6.424, 2.21], [7.967, 5.693, 5.484], [4.863, 5.0, 7.756], [10.461, 0.146, 8.89], [1.724, 1.621, 7.313], [0.38, 9.38, 5.784], [8.434, 9.175, 9.887], [9.505, 4.586, 9.121], [3.129, 4.848, 3.733]], "Hf": [[5.18, 0.621, 0.158], [6.822, 2.5, 5.653], [3.349, 6.718, 0.733], [1.142, 1.111, 0.939], [5.987, 8.503, 1.331], [2.291, 7.252, 6.534], [1.005, 4.585, 1.071], [3.949, 9.985, 6.326], [6.7, 1.683, 2.536], [8.826, 2.179, 0.432], [9.916, 7.59, 7.773], [3.018, 9.832, 9.503], [9.446, 9.876, 2.793], [4.012, 3.499, 0.294], [1.612, 4.763, 8.565], [4.773, 7.141, 4.238], [6.854, 5.488, 10.139], [9.888, 2.729, 6.303], [7.16, 10.786, 7.739], [0.52, 8.436, 0.445], [4.625, 2.141, 8.069], [9.636, 3.594, 3.345], [6.456, 7.788, 7.038], [6.557, 4.982, 2.595]], "La": [[3.223, 10.17, 2.914]], "O": [[5.432, 9.491, 7.661], [2.554, 3.049, 7.888], [10.448, 1.376, 10.418], [2.48, 8.222, 10.546], [8.23, 3.701, 9.973], [5.99, 0.957, 9.044], [8.746, 0.801, 2.12], [8.499, 7.013, 6.482], [5.552, 1.02, 6.582], [4.852, 9.548, 10.414], [10.486, 9.62, 7.458], [2.793, 8.787, 7.832], [2.717, 3.324, 4.318], [0.305, 7.623, 6.022], [2.781, 5.1, 10.264], [6.024, 6.229, 8.271], [1.053, 10.298, 9.851], [2.943, 0.11, 0.71], [2.084, 2.863, 0.646], [7.788, 8.658, 8.357], [3.431, 0.762, 4.85], [8.376, 5.505, 3.714], [8.164, 1.547, 6.958], [2.177, 9.283, 5.416], [3.893, 1.844, 9.968], [7.004, 1.395, 0.479], [8.688, 10.812, 9.267], [5.079, 4.0, 9.256], [7.662, 9.034, 0.553], [6.669, 0.721, 4.316], [10.507, 4.114, 7.738], [6.323, 3.254, 3.832], [8.77, 2.263, 4.578], [4.838, 2.148, 1.654], [1.257, 6.682, 1.07], [2.917, 4.951, 1.949], [0.451, 10.045, 1.667], [7.954, 3.343, 1.995], [4.366, 7.8, 6.168], [10.396, 5.244, 2.298], [7.87, 5.957, 1.044], [5.704, 4.542, 0.843], [9.982, 8.332, 9.842], [0.076, 1.456, 7.812], [3.22, 5.612, 7.48], [4.82, 5.224, 3.594], [9.822, 7.991, 1.969], [10.295, 10.05, 4.492], [3.092, 0.525, 7.742], [10.702, 3.937, 4.93], [5.344, 3.608, 6.751], [7.583, 9.257, 3.339], [1.683, 1.223, 3.007], [8.654, 6.092, 9.06], [1.146, 1.681, 5.646], [2.816, 6.346, 4.655], [0.905, 6.597, 8.15], [8.091, 4.106, 6.219], [3.888, 7.896, 2.334], [5.146, 9.387, 4.483], [6.335, 6.44, 5.428], [6.291, 7.081, 2.768], [7.315, 9.566, 5.951], [5.519, 10.444, 1.988], [0.153, 4.629, 10.117], [5.324, 6.954, 0.076], [10.596, 2.807, 1.703]], "Si": [[6.712, 9.935, 4.5], [2.237, 1.816, 4.424]]}}, "structure_relaxed_by_dft": {"cubic_cell_side_angstrom": 10.805, "positions_angstrom": {"Al": [[9.095, 6.419, 2.218], [7.948, 5.683, 5.477], [4.852, 4.989, 7.745], [10.444, 0.151, 8.879], [1.719, 1.618, 7.296], [0.379, 9.382, 5.78], [8.423, 9.151, 9.878], [9.486, 4.582, 9.104], [3.12, 4.848, 3.725]], "Hf": [[5.179, 0.615, 0.157], [6.803, 2.491, 5.644], [3.35, 6.7, 0.716], [1.145, 1.117, 0.927], [5.987, 8.492, 1.345], [2.286, 7.245, 6.528], [0.998, 4.58, 1.067], [3.951, 9.979, 6.312], [6.692, 1.668, 2.534], [8.81, 2.178, 0.422], [9.896, 7.575, 7.765], [3.021, 9.812, 9.489], [9.439, 9.866, 2.781], [4.004, 3.484, 0.291], [1.607, 4.749, 8.547], [4.761, 7.129, 4.235], [6.834, 5.489, 10.127], [9.869, 2.716, 6.288], [7.152, 10.762, 7.731], [0.523, 8.421, 0.447], [4.613, 2.135, 8.058], [9.616, 3.577, 3.329], [6.43, 7.77, 7.032], [6.546, 4.965, 2.592]], "La": [[3.21, 10.139, 2.903]], "O": [[5.413, 9.483, 7.66], [2.553, 3.043, 7.865], [10.443, 1.393, 10.379], [2.479, 8.21, 10.533], [8.208, 3.699, 9.95], [5.976, 0.949, 9.031], [8.734, 0.81, 2.118], [8.472, 7.005, 6.477], [5.537, 1.01, 6.571], [4.85, 9.514, 10.418], [10.464, 9.614, 7.457], [2.782, 8.773, 7.818], [2.716, 3.322, 4.308], [0.296, 7.626, 6.015], [2.779, 5.095, 10.241], [6.011, 6.213, 8.271], [1.05, 10.276, 9.84], [2.943, 0.106, 0.705], [2.078, 2.864, 0.619], [7.759, 8.649, 8.354], [3.436, 0.761, 4.833], [8.359, 5.494, 3.714], [8.149, 1.537, 6.945], [2.174, 9.272, 5.401], [3.88, 1.825, 9.948], [6.998, 1.391, 0.476], [8.677, 10.793, 9.264], [5.057, 3.983, 9.239], [7.664, 9.04, 0.569], [6.666, 0.714, 4.318], [10.483, 4.106, 7.721], [6.307, 3.239, 3.824], [8.741, 2.262, 4.573], [4.837, 2.143, 1.639], [1.258, 6.663, 1.064], [2.912, 4.941, 1.942], [0.46, 10.033, 1.673], [7.938, 3.338, 1.987], [4.359, 7.79, 6.165], [10.366, 5.233, 2.29], [7.859, 5.957, 1.045], [5.686, 4.545, 0.841], [9.971, 8.315, 9.827], [0.073, 1.454, 7.793], [3.212, 5.603, 7.469], [4.811, 5.211, 3.591], [9.816, 7.98, 1.966], [10.273, 10.051, 4.488], [3.082, 0.528, 7.722], [10.691, 3.923, 4.912], [5.337, 3.604, 6.741], [7.581, 9.231, 3.332], [1.683, 1.229, 2.991], [8.65, 6.1, 9.045], [1.144, 1.673, 5.629], [2.81, 6.344, 4.647], [0.905, 6.583, 8.133], [8.073, 4.099, 6.214], [3.895, 7.886, 2.319], [5.138, 9.364, 4.472], [6.316, 6.422, 5.425], [6.286, 7.062, 2.775], [7.293, 9.537, 5.95], [5.525, 10.439, 2.001], [0.149, 4.628, 10.096], [5.332, 6.943, 0.076], [10.586, 2.793, 1.69]], "Si": [[6.706, 9.911, 4.492], [2.239, 1.813, 4.41]]}}, "run_times": ["melt and quench on the learned potential PET-MAD-S 1.6 (with VASP's single points, to correct its pressure), 6 runs (100 to 103 atoms): 6,506 to 8,833 s each on 4 vCPUs (AMD EPYC).", "r²SCAN+rVV10 relaxation in VASP, 6 runs (100 to 103 atoms): 323 to 444 s each on 16 vCPUs (AMD EPYC, Intel Xeon).", "r²SCAN response to a field in VASP, 4 runs (100 to 103 atoms): 1,089 to 2,849 s each on 16 vCPUs (AMD EPYC, Intel Xeon).", "r²SCAN+rVV10 force constants in VASP, 4 runs (100 to 103 atoms): 599 to 910 s each on 16 vCPUs (AMD EPYC).", "r²SCAN+rVV10 elastic constants in VASP, 6 runs (100 to 103 atoms): 1,225 to 1,561 s each on 16 vCPUs (AMD EPYC, Intel Xeon).", "HSE06 levels in VASP, 4 runs (100 to 103 atoms): 173 to 785 s each on 16 vCPUs (AMD EPYC, Intel Xeon).", "r²SCAN optical spectrum in VASP, 4 runs (100 to 103 atoms): 504 to 1,201 s each on 16 vCPUs (AMD EPYC, Intel Xeon)."]}